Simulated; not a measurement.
{"subject": "A step of wet etching: the Si–O bond of SiF₂–O in the ring SiF₂O(SiH₂O)₄, attacked in water by HF₂⁻, with 3 further water molecules", "context": "The cluster is a free molecule that stands for one site of SiO₂, with no lattice to hold it. The etchant is met in buffered and dilute HF. Clusters and etchants are crossed systematically, so this needn't be a workable etch, and one step's rate isn't a film's etch rate.", "cluster_smiles": "F[Si:1]1(F)O[SiH2]O[SiH2]O[SiH2]O[SiH2][O:2]1", "etchant_smiles": "[F-:3].F", "numbered_atoms": "1 is the centre, 2 leaves it, and 3 or an atom like it attacks. Protons on N, O, S and halogens are free to move, so the names are of the starting forms.", "total_charge": -1, "method": {"search": "A learned potential (OrbMol-v2), with a correction for the solvent that we fitted to DFT, searched at random for the complexes, intermediates and saddles, with protons passing directly or by way of the other molecules. It kept only paths on which the named etchant breaks the named bond, though a water may bind the centre too, and which leave the cluster's other bonds whole. So an attack by another of the molecules, on another bond or on a capping group may be faster. Most of that search ran on a quicker network that we taught to copy the potential, which then refined the lowest. All structures are closed shells, so no path by way of radicals, or of the solid's own electrons and holes, was searched.", "structures_and_vibrations": "B3LYP-D4 in PySCF, in a C-PCM continuum of water with SMD's radii (but at least 2 Å for metals), then converged the lowest candidates, followed each saddle downhill to both its ends by relaxations in short steps, and gave the vibrations, by differences of its forces. Its basis is def2-SVP on H to F, and def2-TZVP on heavier atoms without the main groups' f functions, with diffuse functions on N, chalcogens and halogens. Every structure, vibration and energy here is from DFT or beyond. ", "energies": "Final energies are single points by PySCF, in the def2-TZVPD basis with density fitting, in SMD's continuum of water at 25 °C, with SMD18's radii for Br and I and at least 2 Å for each metal. Elements past Kr have def2's scalar-relativistic core potentials, and there is no other relativity, no spin–orbit coupling and no counterpoise correction. The second continuum is C-PCM, with 1.2 times the van der Waals radii (1.32 Å for H, and at least 2.4 Å for metals) and no surface tensions. The values in a vacuum are on the same structures. There most ions with two or more negative charges don't bind their last electrons, which only the basis holds in. CCSD(T) is a composite estimate of its basis limit in a vacuum, with ωB97M-V's solvation energy added: Hartree–Fock in quadruple zeta, MP2's correlation extrapolated from triple and quadruple zeta (both by PySCF), and Psi4's DLPNO-CCSD(T) less its local MP2 in triple zeta, with its normal cut-offs, but for a tight one on pairs and looser ones on triples. The bases are jun-cc-pV(n+d)Z for H, B to F and Al to Cl, cc-pwCVnZ for the d block, and aug-cc-pwCVnZ less its highest diffuse shell for the heavier p block, with core potentials from Cu on. The d block's outer cores and the heavier p block's d shells are correlated, and other cores are frozen. On 14 small reactions of ours, the local approximation was 0.014 eV (0.6% of their mean size) from canonical CCSD(T) on average, and at most 0.04 eV (3%), and bound every complex a little too weakly.", "charges_and_bond_orders": "Charges, Wiberg's bond orders (both in intrinsic atomic orbitals) and frontier levels are ωB97M-V's in SMD. Atoms are numbered by their lines in that point's own structure, and angles are in degrees.", "free_energies": "A free energy adds to each method's energy the zero-point and thermal terms of a rigid rotor and harmonic oscillator, with Grimme's free-rotor entropy for soft modes, at 1 mol/L. Each state is the lowest arrangement that was found for it, with no symmetry number or entropy of conformers, so values are for one bond. Changes of conformer and of hydrogen bonds, the moves of protons away from an intermediate's centre or within the reactants' and products' complexes, and a metal's uptake of water are all taken to be fast.", "barriers_and_rates": "The barrier is the largest rise in free energy along the path, from the separate reactants, their complex, or any intermediate that is reached before that rise's top. B3LYP-D4, with estimated thermal terms, judges which minima off the path are so reached. But where such a minimum seemed deep enough to raise the barrier, and its way in lay within about 30 kJ/mol of that top, ωB97M-V at 25 °C settles it for all methods. Every method's barrier is along the path that is lowest by ωB97M-V, which needn't be its own lowest. Rates are Eyring's, with no tunnelling or recrossing. The continuum is that of pure water at 25 °C at every temperature, which is a rough stand-in for a hot or concentrated bath, and its own entropy is counted in the energy. Bringing molecules together costs a gas's entropy here, so a barrier from the separate reactants probably grows too fast with temperature, by roughly 15 kJ/mol in 100 K, and these rates give no reliable activation energy."}, "known_errors": "These calculations missed their check against measurements, in every method. On 31 measured rates of molecules in water, ωB97M-V's barriers are 13 kJ/mol (17%) off on average, which is over a hundredfold in rate. It orders 49 of 53 clearly different pairs of molecules' rates rightly, but its differences are about as far off as the measured ones are large. Against 19 etch rates of Si, Ge and their compounds, each taken as one site's barrier, it's 27 kJ/mol (30%) off, and orders only 16 of 21 clear pairs rightly, so it doesn't predict selectivities. Its 22 activation energies are 30 kJ/mol (51%) too low on average. No molecule tested an oxidation, fluoride's attack on Si, or any bond of Si or Ge but Si–O, and nothing tested HfO₂, ZrO₂, a low-k film or any III–V compound but AlN. For Si–O bonds, ωB97M-V's barriers are 13 kJ/mol (19%) too high on average for four methylsiloxanes with H₃O⁺ and OH⁻, but 30 (30%) too low against six etch rates of silica. In our own tests, three new searches in place of the one, with an earlier and less thorough way of following them up, moved 102 barriers by 4 kJ/mol (6%) on average, 13 of them by over 10, and by at most 26. Converging and vibrating the structures again in a triple-zeta basis on every atom moved 21 smaller cases' barriers by 1.2 kJ/mol (1.4%) on average, and by at most 4. The forces leave out the grid's response. Adding it, on a finer grid, moved 34 structures' free energies by 0.3 kJ/mol on average (0.4% of a typical barrier), and by at most 3.", "separate_reactants": {"about": "The zero of every level is the cluster alone at 1 mol/L, and the etchant together with its waters at 1 mol/L, each in the continuum. The etchant's waters are arranged as in a further search, for forms with fewer hydrogen bonds, whose softer vibrations lower the free energy. ", "cluster": {"centre": "Si2", "centre's_charge": 2.08, "centre's_neighbours": [{"atoms": "Si2–O12", "group": "O(Si), which leaves", "length_ang": 1.596, "bond_order": 0.77, "charge": -1.02, "hydrogen_bonds_accepted": 0}, {"atoms": "Si2–F1", "group": "F", "length_ang": 1.593, "bond_order": 0.65, "charge": -0.57, "hydrogen_bonds_accepted": 0, "angle_from_the_leaving_atom": 109}, {"atoms": "Si2–F3", "group": "F", "length_ang": 1.595, "bond_order": 0.64, "charge": -0.57, "hydrogen_bonds_accepted": 0, "angle_from_the_leaving_atom": 110}, {"atoms": "Si2–O4", "group": "O(Si)", "length_ang": 1.593, "bond_order": 0.77, "charge": -1.02, "hydrogen_bonds_accepted": 0, "angle_from_the_leaving_atom": 114}], "highest_filled_eV": -10.875, "lowest_empty_eV": 0.789}, "etchant_with_its_waters": {"molecules": "HF₂⁻ + 3 H₂O", "highest_filled_eV": -11.33, "imaginary_modes_counted_as_real_per_cm": ["52i"]}}, "mechanism": "associative: the centre takes a new group, and the bond breaks afterwards", "lowest_path_found": [{"point": "the reactants' complex", "molecules": "Si₅H₈O₅F₂ + HF₂⁻ + 3 H₂O", "free_energy_at_25_C_kJ_per_mol": {"ωB97M-V": 29.7, "PBE0-D3(BJ)": 33.8, "r²SCAN-D4": 23.1, "LC-ωPBE-D3(BJ)": 37.8, "ωB97M-V in C-PCM": 31.2}, "energy_without_thermal_terms_by_ωB97M-V_kJ_per_mol": -44.0, "centre": "Si2", "centre's_charge": 2.06, "centre's_neighbours": [{"atoms": "Si2–O12", "group": "O(Si), which leaves", "length_ang": 1.599, "bond_order": 0.76, "charge": -1.01, "hydrogen_bonds_accepted": 0}, {"atoms": "Si2–F1", "group": "F", "length_ang": 1.606, "bond_order": 0.63, "charge": -0.59, "hydrogen_bonds_accepted": 0, "angle_from_the_leaving_atom": 105}, {"atoms": "Si2–F3", "group": "F", "length_ang": 1.596, "bond_order": 0.64, "charge": -0.57, "hydrogen_bonds_accepted": 0, "angle_from_the_leaving_atom": 113}, {"atoms": "Si2–O4", "group": "O(Si)", "length_ang": 1.595, "bond_order": 0.76, "charge": -1.01, "hydrogen_bonds_accepted": 0, "angle_from_the_leaving_atom": 118}]}, {"point": "saddle 1", "what": "Between the two ends of its descents, Si2–F14 forms.", "unstable_mode_per_cm": "181i", "that_mode_mostly_changes": ["Si2–F14"], "free_energy_at_25_C_kJ_per_mol": {"ωB97M-V": 33.6, "PBE0-D3(BJ)": 40.5, "r²SCAN-D4": 29.7, "LC-ωPBE-D3(BJ)": 44.4, "ωB97M-V in C-PCM": 34.4}, "energy_without_thermal_terms_by_ωB97M-V_kJ_per_mol": -44.0, "centre": "Si2", "centre's_charge": 2.03, "centre's_neighbours": [{"atoms": "Si2–O12", "group": "O(Si), which leaves", "length_ang": 1.612, "bond_order": 0.74, "charge": -1.01, "hydrogen_bonds_accepted": 0}, {"atoms": "Si2–F1", "group": "F", "length_ang": 1.631, "bond_order": 0.59, "charge": -0.61, "hydrogen_bonds_accepted": 0, "angle_from_the_leaving_atom": 100}, {"atoms": "Si2–F3", "group": "F", "length_ang": 1.604, "bond_order": 0.63, "charge": -0.58, "hydrogen_bonds_accepted": 0, "angle_from_the_leaving_atom": 116}, {"atoms": "Si2–O4", "group": "O(Si)", "length_ang": 1.608, "bond_order": 0.74, "charge": -1.01, "hydrogen_bonds_accepted": 0, "angle_from_the_leaving_atom": 120}, {"atoms": "Si2–F14", "group": "F", "length_ang": 2.272, "bond_order": 0.18, "charge": -0.59, "hydrogen_bonds_accepted": 2, "angle_from_the_leaving_atom": 82}]}, {"point": "intermediate 1", "what": "an adduct", "molecules": "Si₅H₈O₅F₃⁻ + HF + 3 H₂O", "free_energy_at_25_C_kJ_per_mol": {"ωB97M-V": 5.0, "PBE0-D3(BJ)": 9.0, "r²SCAN-D4": -0.1, "LC-ωPBE-D3(BJ)": 12.0, "ωB97M-V in C-PCM": 2.6}, "energy_without_thermal_terms_by_ωB97M-V_kJ_per_mol": -82.3, "centre": "Si2", "centre's_charge": 1.99, "centre's_neighbours": [{"atoms": "Si2–O12", "group": "O(Si), which leaves", "length_ang": 1.674, "bond_order": 0.65, "charge": -1.0, "hydrogen_bonds_accepted": 1}, {"atoms": "Si2–F1", "group": "F", "length_ang": 1.636, "bond_order": 0.6, "charge": -0.6, "hydrogen_bonds_accepted": 0, "angle_from_the_leaving_atom": 119}, {"atoms": "Si2–F3", "group": "F", "length_ang": 1.713, "bond_order": 0.49, "charge": -0.63, "hydrogen_bonds_accepted": 0, "angle_from_the_leaving_atom": 90}, {"atoms": "Si2–O4", "group": "O(Si)", "length_ang": 1.651, "bond_order": 0.68, "charge": -1.01, "hydrogen_bonds_accepted": 0, "angle_from_the_leaving_atom": 122}, {"atoms": "Si2–F13", "group": "F", "length_ang": 1.714, "bond_order": 0.49, "charge": -0.62, "hydrogen_bonds_accepted": 1, "angle_from_the_leaving_atom": 90}]}, {"point": "saddle 2", "what": "Between the two ends of its descents, Si2–F13 forms and H31 moves from F13 to O17.", "unstable_mode_per_cm": "161i", "that_mode_mostly_changes": ["Si2–F13", "O17–H31", "F13–H31"], "free_energy_at_25_C_kJ_per_mol": {"ωB97M-V": 27.1, "PBE0-D3(BJ)": 40.4, "r²SCAN-D4": 20.0, "LC-ωPBE-D3(BJ)": 37.8, "ωB97M-V in C-PCM": 29.7}, "energy_without_thermal_terms_by_ωB97M-V_kJ_per_mol": -62.8, "centre": "Si2", "centre's_charge": 1.96, "centre's_neighbours": [{"atoms": "Si2–O12", "group": "O(Si), which leaves", "length_ang": 1.685, "bond_order": 0.62, "charge": -1.02, "hydrogen_bonds_accepted": 0}, {"atoms": "Si2–F1", "group": "F", "length_ang": 1.701, "bond_order": 0.5, "charge": -0.62, "hydrogen_bonds_accepted": 0, "angle_from_the_leaving_atom": 98}, {"atoms": "Si2–F3", "group": "F", "length_ang": 1.672, "bond_order": 0.55, "charge": -0.63, "hydrogen_bonds_accepted": 0, "angle_from_the_leaving_atom": 98}, {"atoms": "Si2–O4", "group": "O(Si)", "length_ang": 1.727, "bond_order": 0.56, "charge": -1.0, "hydrogen_bonds_accepted": 1, "angle_from_the_leaving_atom": 100}, {"atoms": "Si2–F13", "group": "FH", "length_ang": 2.28, "bond_order": 0.18, "charge": -0.56, "hydrogen_bonds_accepted": 0, "angle_from_the_leaving_atom": 178}, {"atoms": "Si2–F14", "group": "F", "length_ang": 1.675, "bond_order": 0.53, "charge": -0.63, "hydrogen_bonds_accepted": 0, "angle_from_the_leaving_atom": 98}], "other_changing_bonds": [{"atoms": "F13–H31", "length_ang": 1.11, "bond_order": 0.44}, {"atoms": "O17–H31", "length_ang": 1.25, "bond_order": 0.39}]}, {"point": "intermediate 2", "what": "an adduct", "molecules": "Si₅H₈O₅F₄²⁻ + H₃O⁺ + 2 H₂O", "free_energy_at_25_C_kJ_per_mol": {"ωB97M-V": 1.6, "PBE0-D3(BJ)": 14.5, "r²SCAN-D4": -8.5, "LC-ωPBE-D3(BJ)": 12.7, "ωB97M-V in C-PCM": 8.1}, "energy_without_thermal_terms_by_ωB97M-V_kJ_per_mol": -99.6, "centre": "Si2", "centre's_charge": 1.94, "centre's_neighbours": [{"atoms": "Si2–O12", "group": "O(Si), which leaves", "length_ang": 1.812, "bond_order": 0.47, "charge": -0.97, "hydrogen_bonds_accepted": 1}, {"atoms": "Si2–F1", "group": "F", "length_ang": 1.711, "bond_order": 0.5, "charge": -0.64, "hydrogen_bonds_accepted": 0, "angle_from_the_leaving_atom": 89}, {"atoms": "Si2–F3", "group": "F", "length_ang": 1.724, "bond_order": 0.47, "charge": -0.62, "hydrogen_bonds_accepted": 0, "angle_from_the_leaving_atom": 90}, {"atoms": "Si2–O4", "group": "O(Si)", "length_ang": 1.77, "bond_order": 0.52, "charge": -1.0, "hydrogen_bonds_accepted": 1, "angle_from_the_leaving_atom": 90}, {"atoms": "Si2–F13", "group": "F", "length_ang": 1.702, "bond_order": 0.5, "charge": -0.65, "hydrogen_bonds_accepted": 0, "angle_from_the_leaving_atom": 90}, {"atoms": "Si2–F14", "group": "F", "length_ang": 1.708, "bond_order": 0.51, "charge": -0.65, "hydrogen_bonds_accepted": 0, "angle_from_the_leaving_atom": 179}]}, {"point": "saddle 3", "what": "Between the two ends of its descents, H27 moves from O16 to O12.", "unstable_mode_per_cm": "558i", "that_mode_mostly_changes": ["O16–H27", "O12–H27"], "free_energy_at_25_C_kJ_per_mol": {"ωB97M-V": -7.4, "PBE0-D3(BJ)": 5.7, "r²SCAN-D4": -17.5, "LC-ωPBE-D3(BJ)": 3.5, "ωB97M-V in C-PCM": -4.8}, "energy_without_thermal_terms_by_ωB97M-V_kJ_per_mol": -99.9, "note": "By ωB97M-V, with the thermal terms, it lies under a neighbouring minimum, and so is no barrier from that side.", "centre": "Si2", "centre's_charge": 1.95, "centre's_neighbours": [{"atoms": "Si2–O12", "group": "OH(Si), which leaves", "length_ang": 1.869, "bond_order": 0.42, "charge": -0.9, "hydrogen_bonds_accepted": 0}, {"atoms": "Si2–F1", "group": "F", "length_ang": 1.704, "bond_order": 0.51, "charge": -0.63, "hydrogen_bonds_accepted": 0, "angle_from_the_leaving_atom": 87}, {"atoms": "Si2–F3", "group": "F", "length_ang": 1.694, "bond_order": 0.52, "charge": -0.65, "hydrogen_bonds_accepted": 0, "angle_from_the_leaving_atom": 178}, {"atoms": "Si2–O4", "group": "O(Si)", "length_ang": 1.755, "bond_order": 0.53, "charge": -1.0, "hydrogen_bonds_accepted": 1, "angle_from_the_leaving_atom": 89}, {"atoms": "Si2–F13", "group": "F", "length_ang": 1.693, "bond_order": 0.51, "charge": -0.65, "hydrogen_bonds_accepted": 0, "angle_from_the_leaving_atom": 89}, {"atoms": "Si2–F14", "group": "F", "length_ang": 1.716, "bond_order": 0.48, "charge": -0.61, "hydrogen_bonds_accepted": 0, "angle_from_the_leaving_atom": 89}], "other_changing_bonds": [{"atoms": "O12–H27", "length_ang": 1.19, "bond_order": 0.42}, {"atoms": "O16–H27", "length_ang": 1.229, "bond_order": 0.4}]}, {"point": "intermediate 3", "what": "an adduct", "molecules": "Si₅H₉O₅F₄⁻ + 3 H₂O", "free_energy_at_25_C_kJ_per_mol": {"ωB97M-V": -8.3, "PBE0-D3(BJ)": 7.8, "r²SCAN-D4": -13.2, "LC-ωPBE-D3(BJ)": 4.9, "ωB97M-V in C-PCM": -7.6}, "energy_without_thermal_terms_by_ωB97M-V_kJ_per_mol": -104.9, "centre": "Si2", "centre's_charge": 1.96, "centre's_neighbours": [{"atoms": "Si2–O12", "group": "OH(Si), which leaves", "length_ang": 1.928, "bond_order": 0.37, "charge": -0.85, "hydrogen_bonds_accepted": 0}, {"atoms": "Si2–F1", "group": "F", "length_ang": 1.709, "bond_order": 0.49, "charge": -0.61, "hydrogen_bonds_accepted": 0, "angle_from_the_leaving_atom": 88}, {"atoms": "Si2–F3", "group": "F", "length_ang": 1.683, "bond_order": 0.53, "charge": -0.64, "hydrogen_bonds_accepted": 0, "angle_from_the_leaving_atom": 178}, {"atoms": "Si2–O4", "group": "O(Si)", "length_ang": 1.743, "bond_order": 0.54, "charge": -1.01, "hydrogen_bonds_accepted": 1, "angle_from_the_leaving_atom": 88}, {"atoms": "Si2–F13", "group": "F", "length_ang": 1.687, "bond_order": 0.52, "charge": -0.64, "hydrogen_bonds_accepted": 0, "angle_from_the_leaving_atom": 88}, {"atoms": "Si2–F14", "group": "F", "length_ang": 1.696, "bond_order": 0.51, "charge": -0.63, "hydrogen_bonds_accepted": 0, "angle_from_the_leaving_atom": 85}]}, {"point": "saddle 4", "what": "Between the two ends of its descents, Si2–O12 breaks.", "unstable_mode_per_cm": "44i", "that_mode_mostly_changes": ["Si2–O12"], "free_energy_at_25_C_kJ_per_mol": {"ωB97M-V": 5.0, "PBE0-D3(BJ)": 18.7, "r²SCAN-D4": 1.2, "LC-ωPBE-D3(BJ)": 20.9, "ωB97M-V in C-PCM": 5.8}, "energy_without_thermal_terms_by_ωB97M-V_kJ_per_mol": -84.0, "centre": "Si2", "centre's_charge": 2.03, "centre's_neighbours": [{"atoms": "Si2–O12", "group": "OH(Si), which leaves", "length_ang": 3.022, "bond_order": 0.04, "charge": -0.92, "hydrogen_bonds_accepted": 0}, {"atoms": "Si2–F1", "group": "F", "length_ang": 1.642, "bond_order": 0.59, "charge": -0.59, "hydrogen_bonds_accepted": 0, "angle_from_the_leaving_atom": 68}, {"atoms": "Si2–F3", "group": "F", "length_ang": 1.633, "bond_order": 0.59, "charge": -0.6, "hydrogen_bonds_accepted": 0, "angle_from_the_leaving_atom": 173}, {"atoms": "Si2–O4", "group": "O(Si)", "length_ang": 1.682, "bond_order": 0.64, "charge": -1.0, "hydrogen_bonds_accepted": 1, "angle_from_the_leaving_atom": 73}, {"atoms": "Si2–F13", "group": "F", "length_ang": 1.677, "bond_order": 0.54, "charge": -0.64, "hydrogen_bonds_accepted": 0, "angle_from_the_leaving_atom": 81}, {"atoms": "Si2–F14", "group": "F", "length_ang": 1.7, "bond_order": 0.51, "charge": -0.61, "hydrogen_bonds_accepted": 0, "angle_from_the_leaving_atom": 93}]}, {"point": "the products' complex", "molecules": "Si₅H₉O₅F₄⁻ + 3 H₂O", "free_energy_at_25_C_kJ_per_mol": {"ωB97M-V": -7.6, "PBE0-D3(BJ)": 1.4, "r²SCAN-D4": -12.8, "LC-ωPBE-D3(BJ)": 5.2, "ωB97M-V in C-PCM": -5.6}, "energy_without_thermal_terms_by_ωB97M-V_kJ_per_mol": -95.7, "centre": "Si2", "centre's_charge": 2.04, "centre's_neighbours": [{"atoms": "Si2–O12", "group": "OH(Si), which leaves", "length_ang": 4.447, "bond_order": 0, "charge": -0.91, "hydrogen_bonds_accepted": 1}, {"atoms": "Si2–F1", "group": "F", "length_ang": 1.703, "bond_order": 0.5, "charge": -0.61, "hydrogen_bonds_accepted": 1}, {"atoms": "Si2–F3", "group": "F", "length_ang": 1.691, "bond_order": 0.52, "charge": -0.62, "hydrogen_bonds_accepted": 0}, {"atoms": "Si2–O4", "group": "O(Si)", "length_ang": 1.65, "bond_order": 0.68, "charge": -1.02, "hydrogen_bonds_accepted": 0}, {"atoms": "Si2–F13", "group": "F", "length_ang": 1.634, "bond_order": 0.6, "charge": -0.6, "hydrogen_bonds_accepted": 0}, {"atoms": "Si2–F14", "group": "F", "length_ang": 1.641, "bond_order": 0.58, "charge": -0.58, "hydrogen_bonds_accepted": 1}]}], "barrier": {"at_25_C_kJ_per_mol": {"ωB97M-V": 33.6, "PBE0-D3(BJ)": 40.5, "r²SCAN-D4": 29.7, "LC-ωPBE-D3(BJ)": 44.4, "ωB97M-V in C-PCM": 34.4}, "range_over_the_methods_kJ_per_mol": 14.7, "that_range_as_percent_of_ωB97M-V's_barrier": 44, "by_ωB97M-V_it_runs": "from the separate reactants to saddle 1", "its_parts_by_ωB97M-V_kJ_per_mol": {"energy_in_a_vacuum": -81.7, "the_continuum": 37.7, "zero_point_energy": 12.2, "thermal_enthalpy": -5.1, "minus_T_times_entropy": 70.5}, "the_same_rise_by_the_structures'_B3LYP-D4_kJ_per_mol": 42.9}, "rates": [{"celsius": 25, "barrier_by_ωB97M-V_kJ_per_mol": 33.6, "log10_of_the_rate_per_second_with_1_mol_per_L_of_etchant": {"ωB97M-V": 6.9, "PBE0-D3(BJ)": 5.7, "r²SCAN-D4": 7.6, "LC-ωPBE-D3(BJ)": 5.0, "ωB97M-V in C-PCM": 6.8}, "log10_of_the_dilute_rate_constant_from_the_separate_reactants_by_ωB97M-V_L_per_mol_s": 6.9}, {"celsius": 80, "barrier_by_ωB97M-V_kJ_per_mol": 45.9, "log10_of_the_rate_per_second_with_1_mol_per_L_of_etchant": {"ωB97M-V": 6.1, "PBE0-D3(BJ)": 4.8, "r²SCAN-D4": 6.7, "LC-ωPBE-D3(BJ)": 4.5, "ωB97M-V in C-PCM": 6.0}}], "other_minima": [{"point": "intermediate 4", "what": "an adduct", "molecules": "Si₅H₁₀O₆F₃⁻ + HF + 2 H₂O", "free_energy_at_25_C_kJ_per_mol": {"ωB97M-V": 15.8, "PBE0-D3(BJ)": 27.0, "r²SCAN-D4": 10.5, "LC-ωPBE-D3(BJ)": 23.0, "ωB97M-V in C-PCM": 18.3}, "energy_without_thermal_terms_by_ωB97M-V_kJ_per_mol": -77.4, "centre": "Si2", "centre's_charge": 1.93, "centre's_neighbours": [{"atoms": "Si2–O12", "group": "O(Si), which leaves", "length_ang": 1.757, "bond_order": 0.53, "charge": -1.0, "hydrogen_bonds_accepted": 1}, {"atoms": "Si2–F1", "group": "F", "length_ang": 1.698, "bond_order": 0.5, "charge": -0.63, "hydrogen_bonds_accepted": 0, "angle_from_the_leaving_atom": 90}, {"atoms": "Si2–F3", "group": "F", "length_ang": 1.696, "bond_order": 0.5, "charge": -0.64, "hydrogen_bonds_accepted": 0, "angle_from_the_leaving_atom": 89}, {"atoms": "Si2–O4", "group": "O(Si)", "length_ang": 1.711, "bond_order": 0.59, "charge": -1.02, "hydrogen_bonds_accepted": 0, "angle_from_the_leaving_atom": 97}, {"atoms": "Si2–F14", "group": "F", "length_ang": 1.699, "bond_order": 0.52, "charge": -0.64, "hydrogen_bonds_accepted": 0, "angle_from_the_leaving_atom": 169}, {"atoms": "Si2–O17", "group": "OH₂", "length_ang": 1.983, "bond_order": 0.35, "charge": -0.69, "hydrogen_bonds_accepted": 0, "angle_from_the_leaving_atom": 86}]}], "net_reaction": {"about": "That bond's reaction with the neutral reagent, between separate molecules in the continuum with no explicit water, each at 1 mol/L but for water, which is pure. Against eight measured equilibria, ωB97M-V's net reactions are 28 kJ/mol (109%) too favourable for the four in which HF replaces a borate's OH, and 6 (47%) off on average for the rest. Against the NBS tables (Wagman et al., J. Phys. Chem. Ref. Data 11, Suppl. 2, 1982), ωB97M-V in SMD hydrates a lone HF 14 kJ/mol (43%) too weakly, and a water 4 kJ/mol (16%) too strongly, which by itself makes the side with HF too high.", "smiles": "F + F[Si]1(F)O[SiH2]O[SiH2]O[SiH2]O[SiH2]O1 >> O[SiH2]O[SiH2]O[SiH2]O[SiH2]O[Si](F)(F)F", "free_energy_at_25_C_kJ_per_mol": {"ωB97M-V": 4.1, "PBE0-D3(BJ)": 7.9, "r²SCAN-D4": 0.6, "LC-ωPBE-D3(BJ)": 8.1, "CCSD(T)": 8.0, "ωB97M-V in C-PCM": 9.8}, "energy_without_thermal_terms_by_ωB97M-V_kJ_per_mol": -32.6}, "other_saddles_or_held_points": {"about": "These are the structures' own B3LYP-D4 energies, with no thermal terms, above the reactants' complex. None is on the paths above.", "list": [{"between": ["intermediate 4", "an adduct"], "is_a_saddle": true, "energy_kJ_per_mol": -5.8, "changing_bonds_ang": ["O–H 1.14", "F–H 1.25", "O–H 1.29", "O–H 1.12"]}, {"between": ["intermediate 4", "intermediate 1"], "is_a_saddle": true, "energy_kJ_per_mol": -5.0, "changing_bonds_ang": ["Si–O 2.92"]}, {"between": ["intermediate 4", "an adduct"], "is_a_saddle": true, "energy_kJ_per_mol": -4.6, "changing_bonds_ang": ["O–H 1.18", "F–H 1.41", "O–H 1.23", "O–H 1.04"]}, {"between": ["the products' complex", "an adduct"], "is_a_saddle": true, "energy_kJ_per_mol": 6.9, "changing_bonds_ang": ["Si–O 2.67"]}, {"between": ["intermediate 3", "intermediate 1"], "is_a_saddle": true, "energy_kJ_per_mol": 11.8, "changing_bonds_ang": ["Si–F 2.11", "F–H 1.11", "O–H 1.24"]}, {"between": ["the products' complex", "an adduct"], "is_a_saddle": true, "energy_kJ_per_mol": 14.2, "changing_bonds_ang": ["Si–O 2.39", "F–H 1.07", "O–H 1.29"]}]}, "starts_in_the_search": 9070, "series": ["SiF₂ in a ring of O and SiH₂, in which what changes is the ring's size", "SiF₂–O in the ring SiF₂O(SiH₂O)₄ with each etchant"], "structures_ang": {"the separate cluster": ["F -0.097 -2.881 -2.501", "Si 0.026 -1.600 -1.564", "F 1.368 -0.873 -2.027", "O 0.161 -2.073 -0.049", "Si 0.680 -1.972 1.514", "O 1.730 -0.728 1.640", "Si 2.090 0.814 1.212", "O 0.857 1.422 0.323", "Si -0.479 2.358 0.187", "O -1.751 1.401 -0.208", "Si -2.408 0.358 -1.279", "O -1.222 -0.645 -1.842", "H 1.383 -3.221 1.849", "H -0.504 -1.734 2.358", "H 3.304 0.798 0.377", "H 2.263 1.610 2.443", "H -0.253 3.339 -0.892", "H -0.782 2.997 1.482", "H -3.423 -0.448 -0.580", "H -2.944 1.081 -2.444"], "the reactants' complex": ["F 0.793 -4.075 -1.797", "Si 0.871 -2.501 -1.486", "F 2.397 -2.167 -1.809", "O -0.132 -1.824 -2.526", "Si -1.002 -0.563 -3.122", "O -2.118 -0.103 -2.022", "Si -3.076 -0.467 -0.749", "O -2.465 0.263 0.589", "Si -1.782 -0.006 2.059", "O -0.239 -0.501 1.869", "Si 0.865 -1.648 1.520", "O 0.529 -2.358 0.070", "F 3.322 0.865 -0.688", "F 1.146 0.179 -0.955", "O 3.364 1.997 1.838", "O -0.322 2.272 -0.323", "O 0.796 3.102 2.029", "H -0.133 0.579 -3.444", "H -1.695 -1.077 -4.319", "H -3.100 -1.930 -0.538", "H -4.415 0.091 -1.007", "H -2.553 -1.050 2.767", "H -1.769 1.276 2.785", "H 2.204 -1.043 1.495", "H 0.762 -2.722 2.527", "H 2.310 0.530 -0.823", "H 3.374 1.590 0.947", "H 2.461 2.377 1.924", "H 0.202 1.470 -0.576", "H -1.223 1.939 -0.188", "H 0.285 2.706 2.752", "H 0.345 2.798 1.201"], "saddle 1": ["F 0.737 -3.933 -1.677", "Si 0.840 -2.332 -1.390", "F 2.318 -2.114 -1.973", "O -0.369 -1.810 -2.313", "Si -1.263 -0.619 -2.996", "O -2.408 -0.120 -1.939", "Si -3.267 -0.390 -0.576", "O -2.435 0.239 0.696", "Si -1.765 -0.118 2.156", "O -0.184 -0.468 1.959", "Si 1.005 -1.536 1.619", "O 0.699 -2.333 0.216", "F 3.291 0.809 -1.018", "F 1.136 -0.107 -1.034", "O 3.559 2.067 1.490", "O -0.283 2.043 -0.331", "O 0.918 2.829 1.997", "H -0.428 0.533 -3.372", "H -1.934 -1.213 -4.169", "H -3.449 -1.841 -0.361", "H -4.547 0.329 -0.700", "H -2.468 -1.284 2.731", "H -1.870 1.083 3.002", "H 2.282 -0.811 1.544", "H 1.023 -2.570 2.674", "H 2.361 0.388 -1.037", "H 3.499 1.626 0.621", "H 2.635 2.347 1.684", "H -1.158 1.691 -0.101", "H 0.229 1.244 -0.600", "H 0.452 2.576 1.160", "H 0.844 3.794 2.042"], "intermediate 1": ["F 1.908 -0.906 -3.154", "Si 1.071 -0.374 -1.853", "F 1.700 -1.684 -0.947", "O 1.782 0.738 -0.862", "Si 2.324 0.960 0.654", "O 1.032 0.949 1.686", "Si 0.256 -0.058 2.732", "O 0.571 -1.607 2.326", "Si 0.150 -3.027 1.630", "O -0.875 -2.764 0.383", "Si -1.064 -2.427 -1.208", "O -0.486 -0.932 -1.595", "F 0.441 0.892 -2.822", "F -3.761 -0.289 0.869", "O -2.387 0.938 -0.721", "O 0.328 3.472 -1.891", "O -0.910 2.844 0.479", "H 2.926 2.304 0.719", "H 3.278 -0.091 1.063", "H -1.187 0.229 2.628", "H 0.773 0.174 4.094", "H 1.379 -3.701 1.172", "H -0.577 -3.839 2.626", "H -2.514 -2.389 -1.469", "H -0.387 -3.456 -2.022", "H -1.712 0.344 -1.114", "H -1.867 1.648 -0.251", "H -3.178 0.215 0.217", "H 0.439 2.562 -2.239", "H 1.230 3.811 -1.792", "H -0.416 3.146 -0.323", "H -0.266 2.317 0.986"], "saddle 2": ["F -0.735 2.678 1.221", "Si -0.201 2.337 -0.358", "F 0.106 3.969 -0.549", "O -0.053 0.678 0.100", "Si -0.401 0.011 1.549", "O 0.034 -1.591 1.419", "Si -0.499 -2.855 0.505", "O -1.448 -2.302 -0.700", "Si -2.004 -1.372 -1.923", "O -2.889 -0.135 -1.336", "Si -3.094 1.469 -1.031", "O -1.707 2.300 -1.112", "F 1.840 2.465 0.651", "F 0.739 2.028 -1.709", "O 2.809 -1.376 2.234", "O 1.778 -0.762 -1.353", "O 3.241 0.580 0.423", "H -1.848 0.065 1.844", "H 0.406 0.540 2.661", "H 0.677 -3.554 -0.046", "H -1.310 -3.750 1.354", "H -0.870 -0.855 -2.715", "H -2.894 -2.220 -2.741", "H -4.010 2.011 -2.057", "H -3.704 1.565 0.314", "H 1.034 -0.232 -0.981", "H 2.815 -1.155 3.178", "H 1.881 -1.615 2.037", "H 1.824 -0.514 -2.288", "H 3.140 -0.051 1.188", "H 2.492 1.571 0.564", "H 2.852 0.072 -0.344"], "intermediate 2": ["F -0.089 -1.131 -3.104", "Si 0.818 -0.314 -1.905", "F -0.434 0.864 -1.782", "O 1.721 0.525 -0.635", "Si 1.365 1.910 0.120", "O -0.054 1.830 0.996", "Si -1.609 2.317 0.749", "O -2.589 1.065 0.368", "Si -3.342 0.281 -0.862", "O -2.686 -1.193 -1.106", "Si -1.403 -2.158 -0.747", "O -0.003 -1.328 -0.647", "F 2.059 -1.473 -2.015", "F 1.571 0.622 -3.119", "O 0.341 -0.012 3.091", "O 1.271 -1.792 1.469", "O 3.559 -0.896 0.688", "H 2.426 2.152 1.122", "H 1.244 3.062 -0.800", "H -2.088 2.858 2.035", "H -1.637 3.330 -0.326", "H -3.277 1.085 -2.098", "H -4.746 0.073 -0.449", "H -1.626 -2.742 0.597", "H -1.386 -3.232 -1.761", "H 2.237 -1.531 1.266", "H 0.745 -1.591 0.580", "H 3.025 -0.351 0.049", "H 0.915 -1.131 2.161", "H -0.511 -0.272 3.475", "H 4.055 -1.528 0.145", "H 0.129 0.699 2.446"], "saddle 3": ["F -0.458 -1.122 -3.023", "Si 0.591 -0.270 -1.986", "F 1.147 0.684 -3.270", "O 1.600 0.550 -0.808", "Si 1.313 1.912 0.020", "O -0.026 1.810 1.008", "Si -1.603 2.273 0.895", "O -2.596 1.002 0.628", "Si -3.449 0.182 -0.508", "O -2.772 -1.274 -0.809", "Si -1.462 -2.231 -0.597", "O -0.062 -1.351 -0.608", "F 1.813 -1.412 -2.249", "F -0.673 0.849 -1.676", "O 0.502 -0.024 3.075", "O 1.365 -1.798 1.292", "O 3.647 -0.856 0.261", "H 2.457 2.122 0.932", "H 1.117 3.085 -0.860", "H -1.971 2.831 2.210", "H -1.745 3.267 -0.188", "H -3.540 0.968 -1.753", "H -4.792 -0.071 0.052", "H -1.518 -2.840 0.751", "H -1.490 -3.272 -1.638", "H 2.291 -1.548 1.019", "H 0.656 -1.543 0.321", "H 3.012 -0.330 -0.289", "H 1.100 -1.163 2.019", "H 1.170 0.334 3.681", "H 4.073 -1.471 -0.355", "H 0.303 0.706 2.451"], "intermediate 3": ["F -1.801 -0.644 0.594", "Si -1.746 1.064 0.604", "F -3.378 1.171 0.209", "O -1.197 1.058 -1.050", "Si -1.057 -0.173 -2.096", "O 0.024 -1.335 -1.593", "Si -0.079 -2.785 -0.818", "O 0.405 -2.678 0.741", "Si -0.089 -2.577 2.300", "O 0.233 -1.095 2.914", "Si 0.714 0.431 2.601", "O 0.103 0.937 1.133", "F -1.573 2.742 0.661", "F -2.071 1.026 2.269", "O 0.093 3.274 -1.976", "O 1.860 1.895 -0.383", "O 2.648 -0.279 -1.838", "H -2.348 -0.852 -2.343", "H -0.496 0.376 -3.347", "H 0.866 -3.692 -1.496", "H -1.470 -3.279 -0.886", "H 0.704 -3.550 3.079", "H -1.531 -2.863 2.408", "H 2.181 0.476 2.428", "H 0.274 1.296 3.705", "H 2.213 1.150 -0.933", "H -0.207 4.102 -1.572", "H -0.517 2.579 -1.628", "H 1.371 2.483 -1.008", "H 1.791 -0.750 -1.791", "H 0.812 1.329 0.459", "H 3.268 -0.838 -1.345"], "saddle 4": ["F -0.496 -0.761 -2.915", "Si 0.696 0.252 -2.413", "F 1.169 1.167 -3.679", "O 1.549 0.657 -1.021", "Si 1.374 1.896 0.038", "O -0.002 1.768 0.946", "Si -1.591 2.205 0.848", "O -2.524 0.925 0.471", "Si -3.393 0.024 -0.584", "O -2.767 -1.475 -0.693", "Si -1.514 -2.516 -0.488", "O -0.112 -1.718 -0.268", "F 1.816 -0.956 -2.729", "F -0.520 1.352 -1.965", "O 0.618 0.349 3.341", "O 1.459 -1.830 1.857", "O 3.448 -1.089 0.050", "H 2.499 1.797 0.985", "H 1.357 3.194 -0.667", "H -1.979 2.650 2.200", "H -1.746 3.280 -0.152", "H -3.403 0.668 -1.912", "H -4.764 -0.101 -0.045", "H -1.808 -3.358 0.698", "H -1.446 -3.347 -1.708", "H 2.255 -1.572 1.337", "H 0.407 -1.773 0.585", "H 2.825 -0.547 -0.482", "H 1.245 -1.055 2.428", "H 1.287 0.826 3.855", "H 3.655 -1.853 -0.508", "H 0.407 0.939 2.591"], "the products' complex": ["F -0.014 2.627 -0.789", "Si -1.160 1.420 -1.153", "F -2.357 0.264 -1.454", "O 0.018 0.484 -1.830", "Si 0.093 -0.714 -2.945", "O -0.578 -2.114 -2.425", "Si -1.943 -2.896 -1.974", "O -2.167 -2.782 -0.358", "Si -1.622 -2.188 1.066", "O -0.155 -1.508 0.867", "Si 1.480 -1.495 0.836", "O 2.036 -0.118 1.529", "F -1.972 2.500 -2.072", "F -1.545 1.371 0.441", "O 0.052 1.432 2.829", "O 1.720 3.614 2.502", "O 2.469 2.152 0.265", "H 1.518 -0.981 -3.206", "H -0.614 -0.278 -4.170", "H -1.761 -4.323 -2.308", "H -3.118 -2.332 -2.668", "H -2.565 -1.167 1.557", "H -1.517 -3.319 2.015", "H 1.940 -1.595 -0.564", "H 1.971 -2.626 1.653", "H 2.355 2.743 1.047", "H -0.571 1.488 2.082", "H 1.083 2.890 2.721", "H 2.327 3.654 3.257", "H 0.729 0.798 2.509", "H 2.224 0.706 0.981", "H 1.643 2.294 -0.241"], "intermediate 4": ["F 1.400 -1.981 1.099", "Si 1.736 -0.500 0.341", "F 2.112 1.061 -0.205", "O 1.466 -1.137 -1.225", "Si 1.182 -0.631 -2.726", "O -0.377 -0.113 -2.922", "Si -1.917 -0.555 -2.605", "O -1.957 -2.047 -1.929", "Si -1.767 -2.951 -0.574", "O -1.735 -1.997 0.749", "Si -1.128 -0.649 1.475", "O 0.085 0.030 0.627", "F -0.012 3.970 1.206", "F 3.391 -0.883 0.360", "O -0.525 2.364 -0.489", "O 0.846 2.261 3.147", "O 2.112 0.174 2.167", "H 2.035 0.510 -3.131", "H 1.392 -1.776 -3.643", "H -2.668 -0.616 -3.875", "H -2.514 0.422 -1.670", "H -0.513 -3.720 -0.695", "H -2.934 -3.847 -0.456", "H -0.724 -1.031 2.843", "H -2.221 0.348 1.523", "H -0.271 1.471 -0.111", "H -0.257 3.290 0.457", "H -1.480 2.319 -0.655", "H 0.512 2.901 2.480", "H 0.062 1.977 3.642", "H 3.056 0.344 2.306", "H 1.614 0.988 2.487"]}, "run_times": ["search by a learned potential (OrbMol-v2) plus a model of solvation (32 atoms): 1,020 s on 32 vCPUs (Intel Xeon).", "convergence of saddles, with the descents to their ends, by B3LYP-D4 in C-PCM water, in PySCF, 10 runs (32 atoms): 634 to 1,484 s each on 16 vCPUs (AMD EPYC, Intel Xeon).", "relaxation of the lowest candidates by B3LYP-D4 in C-PCM water, in PySCF, 10 runs (22 to 32 atoms): 86 to 1,251 s each on 16 vCPUs (AMD EPYC, Intel Xeon).", "vibrations by B3LYP-D4 in C-PCM water, in PySCF, 10 runs (32 atoms): 1,138 to 2,443 s each on 32 vCPUs (AMD EPYC, Intel Xeon).", "def2-TZVPD single points in PySCF, in four functionals in SMD water, and in ωB97M-V also in C-PCM and a vacuum, 17 runs (22 to 32 atoms): 392 to 2,033 s each on 8 vCPUs (AMD EPYC, Intel Xeon).", "search by a learned potential (OrbMol-v2) plus a model of solvation, 3 runs (12 to 22 atoms): 212 to 333 s each on 16 vCPUs (AMD EPYC).", "relaxation of the lowest candidates by B3LYP-D4 in C-PCM water, in PySCF (20 atoms): 521 s on 8 vCPUs (AMD EPYC).", "vibrations by B3LYP-D4 in C-PCM water, in PySCF, 2 runs (20 to 22 atoms): 702 to 848 s each on 16 vCPUs (AMD EPYC, Intel Xeon).", "relaxation of the lowest candidates by B3LYP-D4 in C-PCM water, in PySCF, 2 runs (2 to 12 atoms): 12 to 105 s each on 4 vCPUs (AMD EPYC).", "vibrations by B3LYP-D4 in C-PCM water, in PySCF, 2 runs (2 to 12 atoms): 7 to 189 s each on 4 vCPUs (AMD EPYC).", "search by a learned potential (OrbMol-v2) plus a model of solvation (2 atoms): 11 s on 4 vCPUs (AMD EPYC).", "def2-TZVPD single points in PySCF, in four functionals in SMD water, and in ωB97M-V also in C-PCM and a vacuum, 3 runs (2 to 20 atoms): 11 to 683 s each on 4 vCPUs (AMD EPYC, Intel Xeon)."]}